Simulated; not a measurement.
{"formula": "Y3Mg2Ir2PtZn", "space_group": "Amm2", "property": "Bader charges", "method": {"name": "r²SCAN, with Bader's analysis of the density", "program": "our DFT code", "known_error": "In our tests on over 100 crystals, our DFT code's and VASP's mean charges of an element differed by 0.01 e in the median, and by about 0.3 e at most, in perchlorates, where our DFT code's match a calculation with all the electrons."}, "notes": ["A Bader charge is not an oxidation state: in a salt it's usually smaller, and in an alloy it also counts how the atoms share the space.", "Our own script averages the atoms' charges, and gives any maximum of the density on a bond between two like atoms of a non-metal or metalloid to those atoms.", "Electrons between the atoms, as in an electride, count as an atom's unless the density has a maximum there.", "The values leave out spin–orbit coupling."], "values": {"mean_charges_e": {"Y": 1.67, "Mg": 1.47, "Ir": -2.61, "Pt": -2.7, "Zn": -0.03}, "mean_basin_volumes_Å3": {"Y": 15.5, "Mg": 6.7, "Ir": 34.6, "Pt": 35.5, "Zn": 16.5}}, "structure": {"cell": {"a": 3.971, "b": 12.562, "c": 7.253}, "sites": [["Y", "2a", 0, 0, 0], ["Y", "4d", 0, 0.2017, 0.3671], ["Mg", "4e", 0.5, 0.1221, 0.7003], ["Ir", "4e", 0.5, 0.1667, 0.0763], ["Pt", "2a", 0, 0, 0.5708], ["Zn", "2b", 0.5, 0, 0.3234]], "relaxed_in": "r²SCAN", "starting_structure": "a calculated one from the Open Quantum Materials Database"}, "ground_state": {"method": "r²SCAN", "program": "our DFT code", "energy_above_hull_meV_per_atom": 4, "magnetic_order": "none"}, "run_times": {"this_property": ["Our DFT code, r²SCAN single point with Bader charges (9 atoms, 480 k-points): 27 s on 4 vCPUs (AMD EPYC)."]}}